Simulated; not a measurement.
{"formula": "InAl3As4", "space_group": "P-43m", "property": "spin–orbit splittings at the band edges", "method": {"name": "r²SCAN with spin–orbit coupling", "program": "dft", "known_error": "In our tests on 11 semiconductors with no atom heavier than tellurium, r²SCAN's split-off energies were typically 5% under the measured ones (in Carrier and Wei, arXiv:cond-mat/0403409), while its gaps are usually too narrow, and its spin splittings have had only one test against measurement (Sakano et al., arXiv:1205.3005)."}, "notes": ["The bands, and so the gap, were made self-consistent with spin–orbit coupling, with no atom moved.", "Coordinates of k are in the reciprocal axes of the conventional cell.", "The remaining notes are on the crystal's structure and ground state.", "The gap in r²SCAN is typically 20 to 30% too narrow, by our tests."], "values": {"r²SCAN_gap_without_the_coupling_eV": 1.88, "r²SCAN_gap_with_the_coupling_eV": 1.77, "valence_top_at": "Γ", "conduction_bottom_at": "near k = (0.04, 0, 0)", "valence_split_off_energy_eV": 0.31, "valence_spin_splitting_meV": 0, "conduction_spin_splitting_meV": 0}, "structure": {"cell": {"a": 5.78}, "sites": [["In", "1a", 0, 0, 0], ["Al", "3c", 0, 0.5, 0.5], ["As", "4e", 0.2606, 0.2606, 0.2606]], "relaxed_in": "r²SCAN", "starting_structure": "an ordered model of a disordered alloy, made by putting other elements into a structure from the Materials Project or the Crystallography Open Database and relaxing it with the learned potential PET-OMat"}, "ground_state": {"method": "r²SCAN", "program": "dft", "energy_above_hull_meV_per_atom": 11, "magnetic_order": "none"}, "notes_on_the_results": {"notes": ["Without the coupling, the valence edge at Γ is a threefold level. With it, the edge there is fourfold, counting spins, and a twofold level lies 312 meV lower, which is the split-off energy.", "Without the coupling, the conduction edge isn't a threefold level that lies clear of the other bands, so it gets no split-off energy.", "Spins at the valence edge: the band's two branches lie within 1 meV of each other. At Γ the level is fourfold, or nearly, so no one linear coefficient describes it.", "Spins at the conduction edge: the band's two branches lie within 1 meV of each other. The edge lies 0.045 Å⁻¹ from Γ, where time reversal makes them meet, and 13 meV lower than the band there. That is more than the splitting, so the edge has been moved by something else, and no linear coefficient describes it."]}, "run_times": {"this_property": ["r²SCAN+SOC single point with band energies (8 atoms, 54 k-points, with a search for the band edges over many further k-points): 15 s on 16 vCPUs (AMD EPYC)."]}}